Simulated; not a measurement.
{"formula": "FrBrCl3", "space_group": "P1", "property": "refractive index and optical absorption", "method": {"name": "r²SCAN+rVV10 by independent particles, moved to HSE06's gap, without excitons, local fields, phonons or spin–orbit coupling", "program": "dft", "known_error": "In our tests on 54 crystals with direct gaps over 1.2 eV, it missed the refractive index measured below the gap by 3% on average, while Abbe numbers were about a quarter too high, and absorption near the edge was often only half the measured."}, "notes": ["Local fields, which are strong in a molecule or a molecular ion, would lower the index most along its bonds, and can halve the birefringence.", "The onsets share the error of HSE06's gap. In our tests on 150 semiconductors to which it gave 1 to 4 eV, HSE06 missed the measured gap by 0.3 eV on average, and was up to about 1 eV too narrow in ionic ones.", "Coordinates of k are in the reciprocal axes of the conventional cell.", "The remaining notes are on the crystal's structure and ground state.", "Nearly all the compounds of Fr from which the hull is built are copies of like elements' compounds, so a missing competing phase is likelier than usual.", "The gap of a halide in r²SCAN+rVV10 is typically 25 to 35% too narrow, by our tests."], "caution": "Some of these results are doubtful; see the notes after them.", "structure": {"cell": {"a": 5.451, "b": 7.295, "c": 9.28, "alpha": 83.1, "beta": 91.35, "gamma": 75.03}, "sites": [["Fr", "1a", 0, 0, 0], ["Fr", "1a", 0.4852, 0.5966, 0.518], ["Br", "1a", 0.2244, 0.2987, 0.2644], ["Br", "1a", 0.4963, 0.0795, 0.6776], ["Cl", "1a", 0.1101, 0.3118, 0.6926], ["Cl", "1a", 0.5027, 0.9864, 0.247], ["Cl", "1a", 0.4959, 0.4764, 0.0458], ["Cl", "1a", 0.6869, 0.6148, 0.8961], ["Cl", "1a", 0.9013, 0.8327, 0.6717], ["Cl", "1a", 0.9652, 0.6147, 0.2754]], "relaxed_in": "r²SCAN+rVV10", "starting_structure": "a guess, made by putting other elements into another crystal's structure, with its cell estimated from like compounds, by learned potentials and a fit to DFT's volumes"}, "values": {"refractive_index_at_long_wavelengths": 1.93, "electronic_permittivity": 3.74, "refractive_index_at_589_nm": 2.04, "refractive_index_at_589_nm_by_polarisation": {"at 39° from c": 1.61, "at 52° from a": 2.0, "at 48° from b": 2.42}, "birefringence_at_long_wavelengths": 0.658, "birefringence_at_589_nm": 0.811, "abbe_number": 11, "onset_of_direct_absorption_at_1_per_μm_eV": 3.67, "onset_above_band_gap_eV": 0.09, "onset_of_direct_absorption_at_10_per_μm_eV": 3.73, "direct_absorption_at_589_nm_per_μm": 0, "efficiency_of_an_ideal_solar_cell_0.5_μm_thick_by_direct_absorption_percent": 0.7}, "ground_state": {"method": "r²SCAN+rVV10", "program": "dft", "energy_above_hull_meV_per_atom": 28, "magnetic_order": "none"}, "notes_on_the_results": {"notes": ["Every transition is moved up by 0.93 eV, which makes the least direct gap 3.64 eV, as in HSE06. The band gap in HSE06 is 3.58 eV, and without phonons nothing is absorbed between the two.", "The transition across r²SCAN+rVV10's least direct gap, at the zone-boundary point k = (0.5, 0, 0), is weak: its Kane energy 2|p|²/m is 0.04 eV, as a mean over polarisations. The first transition at that point whose mean Kane energy is 1 eV or more lies 0.37 eV higher. But absorption is strong just above that gap, so the transition across the least direct gap doesn't describe the edge.", "Some polarisation reaches 1 per μm at 3.65 eV, and at 4.08 eV all of them do, a spread of 0.43 eV. The first polarisation lies at 32° from b and the last at 41° from c, 89° apart.", "Up to 11 eV, the mean ε₂, smoothed by 0.1 eV, has peaks of 7.0 at 4.0 eV, 6.2 at 4.8 eV and 2.8 at 9.3 eV.", "Spin–orbit coupling, which is left out, narrows the least direct gap by 0.06 eV, and may move the onsets by as much."]}, "run_times": {"this_property": ["HSE06 single point with band energies (10 atoms, 32 k-points, bands at 5 k-points): 50 s on 16 vCPUs (Intel Xeon).", "r²SCAN+rVV10 single point with independent-particle optics, 2 runs (10 atoms, 60 k-points): 47 s (1 k-point for the optics, 25 empty bands) and 3.7 min (61 empty bands, k·p interpolation between the k-points) on 16 vCPUs (Intel Xeon).", "Together these used 85 vCPU-minutes."]}}